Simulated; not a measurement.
{"formula": "ZnRh2Se4", "space_group": "Fd-3m", "property": "phonon spectrum", "method": {"name": "harmonic phonons by finite displacements in r²SCAN", "program": "The DFT code for the forces and phonopy 4.13 for the interpolation, with our own scripts for the force constants and sums", "known_error": "In our tests of r²SCAN on insulators without moments, the highest optical frequency at Γ, without any longitudinal shift, was typically 1.3% from the measured one (91 crystals) and the entropy at 298 K 1.2% (62), with nine in ten within about 6 and 4%, but one soft polar mode was 30% too low."}, "notes": ["The force constants are from frozen waves at 3 distinct wavevectors, on a superlattice that is at least 14 Å across.", "The LO–TO splitting is from Born charges and ε∞ found by perturbation theory with r²SCAN.", "The optical frequencies at Γ are without the shift of the longitudinal modes.", "The sums over the modes are given whether or not the crystal survives to each temperature, and leave out anharmonicity and thermal expansion.", "An instability between the calculated wavevectors could be missed, as could a weak one to a uniform strain.", "The Debye temperature is that of a Debye spectrum with the same mean frequency, and can lie far from the usual one, which rests on the sound waves.", "The dispersion's lines are in the reciprocal axes of the conventional cell, and run from Γ up to the wave that doubles the primitive cell. A point with * is interpolated, which is least sure for the lowest branches, and can make a real mode imaginary. At ζ = 0 the longitudinal modes have their shift for that direction."], "structure": {"origin_choice": 2, "cell": {"a": 10.454}, "sites": [["Zn", "8a", 0.125, 0.125, 0.125], ["Rh", "16d", 0.5, 0.5, 0.5], ["Se", "32e", 0.2623, 0.2623, 0.2623]], "relaxed_in": "r²SCAN", "starting_structure": "a calculated one, made by putting other elements into a structure from the Materials Project or the Crystallography Open Database and relaxing it with the learned potential PET-OMat"}, "values": {"has_imaginary_modes": false, "highest_frequency_cm-1": 272, "optical_frequencies_at_gamma_cm-1": [102, 102, 102, 107, 107, 107, 109, 109, 109, 168, 168, 168, 170, 170, 177, 177, 183, 183, 183, 208, 208, 208, 211, 223, 223, 227, 227, 227, 235, 235, 235, 236, 243, 243, 243, 250, 271, 271, 271], "highest_longitudinal_frequency_at_gamma_cm-1": 272, "frequencies_at_zone_boundary_cm-1": {"L": [54, 54, 78, 78, 93, 106, 106, 110, 116, 120, 133, 136, 136, 138, 138, 170, 170, 178, 178, 179, 200, 200, 202, 206, 206, 208, 213, 220, 220, 225, 225, 226, 228, 228, 237, 238, 238, 242, 258, 265, 265, 271], "X": [73, 73, 78, 78, 106, 106, 106, 106, 125, 125, 131, 131, 135, 135, 146, 146, 173, 173, 180, 180, 198, 198, 204, 204, 215, 215, 220, 220, 222, 222, 222, 222, 225, 225, 231, 231, 240, 240, 260, 260, 261, 261]}, "dispersion_cm-1": {"(ζ, 0, 0)": {"ζ = 0": [0, 0, 0, 102, 102, 102, 107, 107, 107, 109, 109, 111, 168, 168, 168, 170, 170, 177, 177, 183, 183, 185, 208, 208, 208, 211, 223, 223, 227, 227, 227, 235, 235, 235, 236, 243, 243, 244, 250, 271, 271, 272], "ζ = 1/2*": [40, 40, 68, 94, 94, 104, 109, 109, 111, 114, 114, 116, 154, 160, 160, 164, 171, 177, 179, 187, 187, 192, 194, 210, 211, 211, 222, 223, 224, 224, 224, 231, 231, 232, 233, 239, 241, 241, 254, 267, 267, 269], "ζ = 1": [73, 73, 78, 78, 106, 106, 106, 106, 125, 125, 131, 131, 135, 135, 146, 146, 173, 173, 180, 180, 198, 198, 204, 204, 215, 215, 220, 220, 222, 222, 222, 222, 225, 225, 231, 231, 240, 240, 260, 260, 261, 261]}, "(ζ, ζ, 0)": {"ζ = 0": [0, 0, 0, 102, 102, 102, 107, 107, 107, 109, 109, 111, 168, 168, 168, 170, 170, 177, 177, 183, 183, 185, 208, 208, 208, 211, 223, 223, 227, 227, 227, 235, 235, 235, 236, 243, 243, 244, 250, 271, 271, 272], "ζ = 1/2*": [52, 57, 79, 89, 99, 101, 104, 112, 113, 114, 114, 133, 140, 157, 157, 159, 162, 179, 179, 180, 186, 202, 204, 205, 210, 212, 218, 220, 221, 222, 225, 227, 231, 232, 233, 235, 238, 244, 256, 264, 266, 268], "ζ = 1": [73, 73, 78, 78, 106, 106, 106, 106, 125, 125, 131, 131, 135, 135, 146, 146, 173, 173, 180, 180, 198, 198, 204, 204, 215, 215, 220, 220, 222, 222, 222, 222, 225, 225, 231, 231, 240, 240, 260, 260, 261, 261]}, "(ζ, ζ, ζ)": {"ζ = 0": [0, 0, 0, 102, 102, 102, 107, 107, 107, 109, 109, 111, 168, 168, 168, 170, 170, 177, 177, 183, 183, 185, 208, 208, 208, 211, 223, 223, 227, 227, 227, 235, 235, 235, 236, 243, 243, 244, 250, 271, 271, 272], "ζ = 1/4*": [31, 31, 64, 93, 93, 97, 109, 109, 110, 116, 116, 116, 156, 156, 168, 171, 171, 173, 177, 177, 192, 192, 205, 207, 207, 210, 221, 222, 222, 225, 225, 231, 234, 234, 236, 239, 239, 243, 254, 268, 268, 271], "ζ = 1/2": [54, 54, 78, 78, 93, 106, 106, 110, 116, 120, 133, 136, 136, 138, 138, 170, 170, 178, 178, 179, 200, 200, 202, 206, 206, 208, 213, 220, 220, 225, 225, 226, 228, 228, 237, 238, 238, 242, 258, 265, 265, 271]}}, "density_of_states": {"bin_width_cm-1": 20, "percent_of_modes": [0, 1, 2, 3, 6, 12, 6, 6, 9, 8, 13, 23, 5, 7]}, "mean_frequency_cm-1": 178, "mean_frequency_by_element_cm-1": {"Zn": 136, "Rh": 193, "Se": 182}, "debye_temperature_of_the_mean_frequency_K": 342, "widest_gap_cm-1": 6, "branch_groups": [{"branches": 38, "range_cm-1": [0, 244], "kinetic_energy_percent": {"Se": 59, "Rh": 25, "Zn": 16}}, {"branches": 4, "range_cm-1": [250, 272], "kinetic_energy_percent": {"Rh": 62, "Se": 37}}], "zero_point_energy_meV_per_atom": 33.2, "vibrational_free_energy_meV_per_atom": {"50 K": 33, "100 K": 30, "200 K": 13, "298 K": -15, "600 K": -142, "1000 K": -370}, "vibrational_entropy_J_per_K_mol_atoms": {"50 K": 2.5, "100 K": 9.5, "200 K": 22.4, "298 K": 31.4, "600 K": 48.2, "1000 K": 60.8}, "isochoric_heat_capacity_J_per_K_mol_atoms": {"50 K": 5.7, "100 K": 14.8, "200 K": 21.5, "298 K": 23.3, "600 K": 24.5, "1000 K": 24.8}, "isochoric_specific_heat_at_298_K_J_per_g_K": 0.278, "mean_on_site_force_constant_N_per_m": {"Zn": 80, "Rh": 253, "Se": 168}, "rms_displacement_along_one_axis_at_298_K_Å": {"Zn": 0.096, "Rh": 0.068, "Se": 0.076}, "rms_displacement_along_one_axis_at_0_K_Å": {"Zn": 0.046, "Rh": 0.033, "Se": 0.037}}, "ground_state": {"method": "r²SCAN", "program": "dft", "energy_above_hull_meV_per_atom": 5, "magnetic_order": "none"}, "notes_on_the_results": {"notes": ["The zone's boundary is listed only where a wave doubles the cell. The softest mode there has 56% of its kinetic energy on Se and 35% on Rh, and moves the atoms mostly across the wavevector.", "The remaining notes are on the crystal's structure and ground state.", "At its size, the gap in r²SCAN is typically 20 to 40% too narrow, by our tests, and can be under half the real one."]}, "run_times": {"this_property": ["r²SCAN single point (14 atoms, 6×6×6 k-mesh): 20 s on 4 vCPUs (AMD EPYC).", "r²SCAN single point, 14 runs: from 33 s (14 atoms, 6×6×6 k-mesh) to 83 s (28 atoms, 108 k-points) on 16 vCPUs (AMD EPYC), summing to 15 min.", "r²SCAN DFPT permittivity and Born charges with their ground state (14 atoms, 5×5×5 k-mesh, further k-points of its own for the field's response): 24 s on 16 vCPUs (AMD EPYC).", "phonopy, phonon spectrum and thermal properties from given force constants (14 atoms): 3 s on 4 vCPUs (Intel Xeon).", "phonopy, phonon density of states from given force constants (14 atoms): 2 s on 4 vCPUs (Intel Xeon).", "phonopy, phonon dispersion from given force constants (14 atoms): 1 s on 4 vCPUs (Intel Xeon).", "Together these used 4.2 vCPU-hours."]}}